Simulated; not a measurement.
{"material": "amorphous Mg₀.₈Si₀.₂O₁.₂ on Si", "family": "amorphous insulators on silicon, germanium and other cubic channels", "design": {"channel": "Si", "host": "Mg", "guest": "Si", "share": 0.2, "nitrogen": 0}, "what": "one periodic stack of amorphous Mg₀.₈Si₀.₂O₁.₂ and Si(001), with two interfaces", "formula": "Mg52O94Si101", "method": "A stack is periodic, with two abrupt interfaces on Si(001), and has no native oxide, interlayer, hydrogen or fixed charge. The insulator has just enough extra anions to take the electrons of the faces' cut bonds. The insulator was melted and quenched between the faces by the learned potential PET-MAD, with every mass set to 25 u, under restraints that keep the channel whole, its back bonds free of anions, the anions apart and the film unpolarised. Then r²SCAN relaxed it for up to about eight steps at one k-point, with the channel's inner planes held, and lined up the two sides by the potentials at their atoms. The insulator's edges are medians over 6 cells of the glass alone, which PET-MAD quenched and r²SCAN relaxed. They are from PBE0 with 1/ε∞ of exact exchange, in one snapshot of PET-MAD's zero-point and 300 K vibrations. The channel's edges are HSE06's at r²SCAN's lattice, with the valence edge raised as spin–orbit coupling raises r²SCAN's. The code is our DFT code, but for the channel's lattice and spin–orbit shift and the glass's ε∞, which are VASP's.", "check_against_measurements": {"summary": "This method failed its check, against internal photoemission from one group on 12 channels and photoemission from seven groups on silicon. Between channels, a change in the insulator's conduction edge over the channel's valence edge was 0.68 eV off (root mean square), where 0.5 was allowed and predicting no change gives 0.70. A change of insulator was 0.69 eV off for electrons, against 0.64, and 0.87 for holes, against 0.92. Without silica, both were about twice as far off as predicting no change. Against internal photoemission, the conduction edges of insulators other than silica lay 0.5 eV too low on silicon, on average, and 0.5 eV too high on germanium. Barriers for holes were 0.7 eV too high on average, and Al₂O₃'s and HfO₂'s on silicon 0.9 to 2.3 eV too high. Nine of the alloy channels weren't compared, SiGe among them. The channel's gap, which the barrier for electrons subtracts, is unchecked, as are the density, the permittivity and the bonds.", "properties": {}}, "caveats": ["The potential feels no long-range field, and it sets where the ions near the interface end up, and so the interface's dipole. Melting eight pairs again in r²SCAN moved their mean barriers by up to 0.7 eV, and the standard errors leave that out.", "A stack has a gap if r²SCAN gives it over 0.3 eV at its one k-point. The others are averaged in, and the mean is unsound if they are the majority.", "By our own rule, a cell is partly crystallised if its cations' strongest Bragg peak is over half a perfect crystal's. Glassy ones have 0.15 to 0.4 of it, and some lie between.", "The hybrid's gaps of these glasses can miss those of real films by about 2 eV either way. Silica's is 9.9 eV against a measured 8.9 (Afanas'ev and Stesmans, 2000)."], "against_photoemission": "This very pair wasn't compared. In the check's MgO on Si, the insulator's conduction edge over the channel's valence edge is 0.80 eV below one group's measured value, and the barrier for holes is 0.31 eV above what follows from that group's gap of the insulator. This design may miss by another amount.", "this_stack": {"electron_barrier_ev": 1.615, "hole_barrier_ev": 3.881, "r2scan_gap_at_one_k_point_ev": 1.26}, "mean_of_all_stacks": {"electron_barrier_ev": 1.519, "hole_barrier_ev": 3.977, "percent_with_a_gap": 100.0}, "partly_crystallised": false, "strongest_bragg_peak_of_the_cations": 0.14, "mean_atom_of_the_channel_faces": {"bonds_to_insulator_anions": 2.062, "bonds_to_insulator_cations": 0.125, "bonds_along_the_face": 0.0, "share_with_under_four_bonds": 0.0}, "largest_force_left_ev_angstrom": 0.056, "quench_ps": 14.1, "structure_from_learned_potential": {"lattice_angstrom": [[10.88, 0.0, 0.0], [0.0, 10.88, 0.0], [0.0, 0.0, 31.091]], "sites_fractional": [["Si", 0.0146, 0.0359, 0.4428], ["Si", 0.2347, 0.2323, 0.437], ["Si", 0.0145, 0.5139, 0.4324], ["Si", 0.2274, 0.7268, 0.4395], ["Si", 0.5199, 0.0133, 0.4337], ["Si", 0.7201, 0.2234, 0.4405], ["Si", 0.511, 0.5196, 0.4417], ["Si", 0.7264, 0.7222, 0.4354], ["Si", 0.1266, 0.3706, 0.3923], ["Si", 0.3738, 0.1226, 0.3935], ["Si", 0.1197, 0.88, 0.3997], ["Si", 0.3731, 0.6252, 0.3953], ["Si", 0.6164, 0.3721, 0.398], ["Si", 0.8715, 0.1286, 0.3959], ["Si", 0.6284, 0.8717, 0.3922], ["Si", 0.8706, 0.6219, 0.3917], ["Si", 0.9963, 0.2496, 0.35], ["Si", 0.2469, 0.9959, 0.3515], ["Si", 0.9996, 0.7537, 0.3516], ["Si", 0.2515, 0.4997, 0.3501], ["Si", 0.4973, 0.2505, 0.3507], ["Si", 0.7534, 0.9997, 0.3503], ["Si", 0.4971, 0.7497, 0.3501], ["Si", 0.7446, 0.4929, 0.3508], ["Si", 0.125, 0.125, 0.3062], ["Si", 0.375, 0.375, 0.3062], ["Si", 0.125, 0.625, 0.3062], ["Si", 0.375, 0.875, 0.3062], ["Si", 0.625, 0.125, 0.3062], ["Si", 0.875, 0.375, 0.3062], ["Si", 0.625, 0.625, 0.3062], ["Si", 0.875, 0.875, 0.3062], ["Si", 0.0, 0.0, 0.2624], ["Si", 0.25, 0.25, 0.2624], ["Si", 0.0, 0.5, 0.2624], ["Si", 0.25, 0.75, 0.2624], ["Si", 0.5, 0.0, 0.2624], ["Si", 0.75, 0.25, 0.2624], ["Si", 0.5, 0.5, 0.2624], ["Si", 0.75, 0.75, 0.2624], ["Si", 0.125, 0.375, 0.2187], ["Si", 0.375, 0.125, 0.2187], ["Si", 0.125, 0.875, 0.2187], ["Si", 0.375, 0.625, 0.2187], ["Si", 0.625, 0.375, 0.2187], ["Si", 0.875, 0.125, 0.2187], ["Si", 0.625, 0.875, 0.2187], ["Si", 0.875, 0.625, 0.2187], ["Si", 0.0, 0.25, 0.175], ["Si", 0.25, 0.0, 0.175], ["Si", 0.0, 0.75, 0.175], ["Si", 0.25, 0.5, 0.175], ["Si", 0.5, 0.25, 0.175], ["Si", 0.75, 0.0, 0.175], ["Si", 0.5, 0.75, 0.175], ["Si", 0.75, 0.5, 0.175], ["Si", 0.125, 0.125, 0.1312], ["Si", 0.375, 0.375, 0.1312], ["Si", 0.125, 0.625, 0.1312], ["Si", 0.375, 0.875, 0.1312], ["Si", 0.625, 0.125, 0.1312], ["Si", 0.875, 0.375, 0.1312], ["Si", 0.625, 0.625, 0.1312], ["Si", 0.875, 0.875, 0.1312], ["Si", 0.0003, 0.9977, 0.0851], ["Si", 0.2469, 0.2525, 0.085], ["Si", 0.001, 0.4952, 0.0875], ["Si", 0.2507, 0.7545, 0.0882], ["Si", 0.4988, 0.9986, 0.0866], ["Si", 0.7559, 0.2487, 0.085], ["Si", 0.5085, 0.4926, 0.0897], ["Si", 0.7495, 0.7543, 0.0882], ["Si", 0.1202, 0.3798, 0.0383], ["Si", 0.3749, 0.1235, 0.0423], ["Si", 0.1289, 0.872, 0.0407], ["Si", 0.3921, 0.6325, 0.052], ["Si", 0.622, 0.3676, 0.0416], ["Si", 0.8821, 0.1253, 0.0381], ["Si", 0.6309, 0.8813, 0.0424], ["Si", 0.8741, 0.6229, 0.048], ["Si", 0.0284, 0.2237, 0.9898], ["Si", 0.2393, 0.0147, 0.9967], ["Si", 0.9945, 0.7412, 0.0017], ["Si", 0.2828, 0.502, 0.0096], ["Si", 0.5002, 0.2391, 0.9951], ["Si", 0.7197, 0.0348, 0.9975], ["Si", 0.5317, 0.7261, 0.0035], ["Si", 0.7361, 0.5144, 0.0043], ["Mg", 0.2761, 0.2792, 0.6284], ["O", 0.1611, 0.264, 0.6804], ["Mg", 0.9657, 0.7385, 0.592], ["O", 0.8647, 0.0018, 0.7571], ["O", 0.456, 0.2691, 0.8449], ["Mg", 0.5015, 0.4125, 0.7002], ["Si", 0.2067, 0.5495, 0.5875], ["O", 0.4652, 0.2855, 0.6481], ["O", 0.6331, 0.6235, 0.5907], ["Mg", 0.962, 0.6645, 0.7672], ["Mg", 0.5437, 0.1585, 0.6979], ["Mg", 0.1518, 0.561, 0.9228], ["Mg", 0.1135, 0.3402, 0.875], ["O", 0.5049, 0.5151, 0.895], ["Mg", 0.8853, 0.6002, 0.9257], ["O", 0.7438, 0.88, 0.8248], ["O", 0.4687, 0.9412, 0.6498], ["O", 0.7175, 0.21, 0.689], ["Si", 0.8157, 0.2334, 0.8382], ["O", 0.8184, 0.4761, 0.5651], ["Mg", 0.4992, 0.6963, 0.7119], ["O", 0.6003, 0.4624, 0.8041], ["O", 0.222, 0.4989, 0.5368], ["O", 0.2801, 0.5897, 0.9652], ["O", 0.0441, 0.7637, 0.5336], ["O", 0.9761, 0.4761, 0.4816], ["Mg", 0.4619, 0.6085, 0.6155], ["O", 0.2678, 0.7466, 0.4893], ["O", 0.9358, 0.3272, 0.8315], ["Mg", 0.7304, 0.9471, 0.5842], ["Mg", 0.8122, 0.1348, 0.6399], ["Mg", 0.6736, 0.1508, 0.5341], ["O", 0.223, 0.4575, 0.628], ["Mg", 0.9556, 0.9146, 0.7109], ["Si", 0.2272, 0.4891, 0.7873], ["O", 0.4516, 0.4514, 0.584], ["Mg", 0.1935, 0.8563, 0.5378], ["O", 0.5968, 0.9785, 0.7207], ["O", 0.8772, 0.1085, 0.8541], ["Mg", 0.4805, 0.6858, 0.8105], ["Mg", 0.0469, 0.3188, 0.7785], ["Si", 0.0164, 0.2333, 0.6824], ["Mg", 0.4087, 0.4453, 0.9396], ["O", 0.351, 0.9418, 0.5472], ["O", 0.3718, 0.3855, 0.9961], ["Si", 0.8488, 0.8775, 0.9391], ["O", 0.9608, 0.8334, 0.6471], ["O", 0.1576, 0.1402, 0.9794], ["Mg", 0.4186, 0.9593, 0.7612], ["O", 0.2654, 0.4337, 0.7403], ["Mg", 0.153, 0.0108, 0.7837], ["Mg", 0.6802, 0.7136, 0.5365], ["Mg", 0.8705, 0.3748, 0.5165], ["O", 0.6043, 0.6644, 0.7625], ["Mg", 0.4068, 0.3505, 0.5291], ["O", 0.2196, 0.3735, 0.8225], ["O", 0.7296, 0.2232, 0.7957], ["O", 0.8124, 0.8033, 0.5657], ["O", 0.431, 0.5658, 0.6768], ["Si", 0.5318, 0.3405, 0.6041], ["O", 0.7618, 0.261, 0.4892], ["O", 0.1197, 0.8855, 0.7404], ["O", 0.1064, 0.0015, 0.5703], ["Si", 0.6039, 0.9171, 0.6726], ["O", 0.2226, 0.7731, 0.8884], ["O", 0.618, 0.1155, 0.4542], ["Mg", 0.8059, 0.1617, 0.7417], ["Mg", 0.8177, 0.7264, 0.6714], ["Mg", 0.0812, 0.6027, 0.5131], ["O", 0.5989, 0.9827, 0.5425], ["Mg", 0.0821, 0.9675, 0.6325], ["Mg", 0.8654, 0.3617, 0.9165], ["O", 0.823, 0.5596, 0.6444], ["O", 0.9642, 0.9152, 0.9101], ["O", 0.6169, 0.1383, 0.9867], ["O", 0.5249, 0.8684, 0.7976], ["O", 0.5541, 0.2545, 0.5626], ["Mg", 0.9743, 0.1103, 0.547], ["O", 0.2813, 0.2561, 0.5654], ["O", 0.9493, 0.7089, 0.832], ["O", 0.892, 0.8456, 0.9881], ["O", 0.7277, 0.2862, 0.8784], ["Mg", 0.2543, 0.9465, 0.8649], ["O", 0.2868, 0.2949, 0.48], ["O", 0.9542, 0.007, 0.4897], ["Mg", 0.2828, 0.2409, 0.7301], ["O", 0.2763, 0.0892, 0.6314], ["O", 0.8221, 0.547, 0.7816], ["Si", 0.7331, 0.5231, 0.6044], ["O", 0.0091, 0.4809, 0.8954], ["Si", 0.6812, 0.5337, 0.7668], ["Si", 0.2163, 0.8023, 0.7129], ["Mg", 0.2884, 0.1913, 0.8258], ["Mg", 0.0237, 0.0768, 0.8893], ["O", 0.9307, 0.3064, 0.6462], ["O", 0.4588, 0.943, 0.4739], ["O", 0.0029, 0.2929, 0.5485], ["O", 0.1608, 0.67, 0.7047], ["O", 0.1867, 0.1613, 0.8808], ["O", 0.3177, 0.0141, 0.8107], ["Mg", 0.5951, 0.6684, 0.9178], ["Mg", 0.2707, 0.083, 0.5697], ["O", 0.304, 0.6642, 0.586], ["Mg", 0.9027, 0.8479, 0.5125], ["Mg", 0.1637, 0.3258, 0.5259], ["O", 0.9815, 0.241, 0.9399], ["Si", 0.4804, 0.9067, 0.5248], ["O", 0.6673, 0.4621, 0.721], ["Mg", 0.3743, 0.436, 0.8553], ["O", 0.3579, 0.8025, 0.7315], ["Mg", 0.9007, 0.9657, 0.8176], ["O", 0.8578, 0.7676, 0.7301], ["O", 0.3605, 0.0683, 0.7104], ["O", 0.5657, 0.0061, 0.8708], ["Mg", 0.721, 0.8664, 0.7584], ["Mg", 0.9711, 0.4147, 0.598], ["O", 0.4602, 0.2461, 0.9418], ["Mg", 0.3081, 0.7778, 0.9426], ["O", 0.9478, 0.2762, 0.7273], ["O", 0.2311, 0.8872, 0.667], ["O", 0.4807, 0.7619, 0.9561], ["Si", 0.3361, 0.9976, 0.6652], ["O", 0.125, 0.136, 0.4538], ["O", 0.6312, 0.6162, 0.9852], ["O", 0.6304, 0.7714, 0.676], ["O", 0.0791, 0.5223, 0.7853], ["O", 0.1167, 0.6213, 0.4472], ["O", 0.1668, 0.1852, 0.7738], ["Mg", 0.2505, 0.5292, 0.6865], ["O", 0.4685, 0.2721, 0.739], ["O", 0.7802, 0.5486, 0.876], ["Mg", 0.6434, 0.4466, 0.8646], ["Si", 0.5993, 0.8914, 0.8421], ["O", 0.3349, 0.5734, 0.8092], ["O", 0.9843, 0.0869, 0.6709], ["O", 0.8091, 0.4687, 0.9618], ["O", 0.5081, 0.7603, 0.5288], ["O", 0.2859, 0.957, 0.9519], ["O", 0.6241, 0.6181, 0.4489], ["O", 0.7828, 0.7564, 0.9185], ["O", 0.4582, 0.4928, 0.4896], ["O", 0.7075, 0.9819, 0.6441], ["Mg", 0.5558, 0.1747, 0.8894], ["Mg", 0.3774, 0.6322, 0.5229], ["Mg", 0.9289, 0.5196, 0.8362], ["O", 0.0768, 0.9567, 0.8375], ["Mg", 0.0559, 0.8014, 0.8694], ["Mg", 0.2755, 0.2231, 0.9318], ["O", 0.8118, 0.106, 0.575], ["O", 0.5833, 0.7488, 0.8617], ["O", 0.6618, 0.399, 0.6248], ["O", 0.2586, 0.4008, 0.9081], ["Mg", 0.7779, 0.7188, 0.8531], ["O", 0.7552, 0.9906, 0.9482], ["Mg", 0.7842, 0.3818, 0.6812], ["O", 0.7748, 0.7654, 0.4818], ["O", 0.0309, 0.6682, 0.9573], ["O", 0.0574, 0.5761, 0.5875], ["Mg", 0.5569, 0.2896, 0.7925]]}, "structure_after_r2scan": {"lattice_angstrom": [[10.88, 0.0, 0.0], [0.0, 10.88, 0.0], [0.0, 0.0, 31.091]], "sites_fractional": [["Si", 0.0156, 0.0365, 0.4417], ["Si", 0.235, 0.2321, 0.4358], ["Si", 0.015, 0.5146, 0.4317], ["Si", 0.2272, 0.7272, 0.4385], ["Si", 0.5194, 0.0132, 0.4331], ["Si", 0.72, 0.2229, 0.4396], ["Si", 0.5113, 0.5203, 0.4407], ["Si", 0.7269, 0.7214, 0.4346], ["Si", 0.1264, 0.3708, 0.3919], ["Si", 0.3741, 0.1222, 0.393], ["Si", 0.1197, 0.8803, 0.3993], ["Si", 0.3732, 0.626, 0.3949], ["Si", 0.6162, 0.3719, 0.3977], ["Si", 0.8717, 0.1286, 0.3954], ["Si", 0.6283, 0.8716, 0.3922], ["Si", 0.871, 0.6218, 0.3912], ["Si", 0.9964, 0.2497, 0.3495], ["Si", 0.2468, 0.996, 0.3509], ["Si", 0.0, 0.7534, 0.3511], ["Si", 0.2516, 0.5, 0.3498], ["Si", 0.4978, 0.2501, 0.3502], ["Si", 0.753, 0.9994, 0.3499], ["Si", 0.4975, 0.7497, 0.3498], ["Si", 0.7444, 0.4928, 0.3504], ["Si", 0.125, 0.125, 0.3062], ["Si", 0.375, 0.375, 0.3062], ["Si", 0.125, 0.625, 0.3062], ["Si", 0.375, 0.875, 0.3062], ["Si", 0.625, 0.125, 0.3062], ["Si", 0.875, 0.375, 0.3062], ["Si", 0.625, 0.625, 0.3062], ["Si", 0.875, 0.875, 0.3062], ["Si", 0.0, 0.0, 0.2624], ["Si", 0.25, 0.25, 0.2624], ["Si", 0.0, 0.5, 0.2624], ["Si", 0.25, 0.75, 0.2624], ["Si", 0.5, 0.0, 0.2624], ["Si", 0.75, 0.25, 0.2624], ["Si", 0.5, 0.5, 0.2624], ["Si", 0.75, 0.75, 0.2624], ["Si", 0.125, 0.375, 0.2187], ["Si", 0.375, 0.125, 0.2187], ["Si", 0.125, 0.875, 0.2187], ["Si", 0.375, 0.625, 0.2187], ["Si", 0.625, 0.375, 0.2187], ["Si", 0.875, 0.125, 0.2187], ["Si", 0.625, 0.875, 0.2187], ["Si", 0.875, 0.625, 0.2187], ["Si", 0.0, 0.25, 0.175], ["Si", 0.25, 0.0, 0.175], ["Si", 0.0, 0.75, 0.175], ["Si", 0.25, 0.5, 0.175], ["Si", 0.5, 0.25, 0.175], ["Si", 0.75, 0.0, 0.175], ["Si", 0.5, 0.75, 0.175], ["Si", 0.75, 0.5, 0.175], ["Si", 0.125, 0.125, 0.1312], ["Si", 0.375, 0.375, 0.1312], ["Si", 0.125, 0.625, 0.1312], ["Si", 0.375, 0.875, 0.1312], ["Si", 0.625, 0.125, 0.1312], ["Si", 0.875, 0.375, 0.1312], ["Si", 0.625, 0.625, 0.1312], ["Si", 0.875, 0.875, 0.1312], ["Si", 0.9999, 0.9967, 0.0853], ["Si", 0.2468, 0.253, 0.0856], ["Si", 0.0007, 0.4957, 0.0875], ["Si", 0.2503, 0.7547, 0.0886], ["Si", 0.4997, 0.9984, 0.0867], ["Si", 0.7553, 0.249, 0.0853], ["Si", 0.5077, 0.4936, 0.0898], ["Si", 0.749, 0.7546, 0.0879], ["Si", 0.1214, 0.3801, 0.0386], ["Si", 0.3751, 0.1254, 0.0437], ["Si", 0.1278, 0.8697, 0.041], ["Si", 0.3915, 0.635, 0.0523], ["Si", 0.6211, 0.3675, 0.042], ["Si", 0.881, 0.1248, 0.0386], ["Si", 0.6297, 0.8807, 0.0414], ["Si", 0.8723, 0.6218, 0.0479], ["Si", 0.0281, 0.2237, 0.9914], ["Si", 0.2398, 0.0161, 0.9996], ["Si", 0.9926, 0.7393, 0.0016], ["Si", 0.2869, 0.5006, 0.0105], ["Si", 0.499, 0.2398, 0.9958], ["Si", 0.7195, 0.036, 0.9975], ["Si", 0.5287, 0.7255, 0.0025], ["Si", 0.7334, 0.5144, 0.0044], ["Mg", 0.2734, 0.2803, 0.6262], ["O", 0.1575, 0.2684, 0.6786], ["Mg", 0.9652, 0.7399, 0.591], ["O", 0.8601, 0.0054, 0.7548], ["O", 0.4527, 0.2729, 0.8438], ["Mg", 0.5054, 0.4127, 0.6974], ["Si", 0.2058, 0.5506, 0.5862], ["O", 0.4626, 0.285, 0.6459], ["O", 0.6328, 0.6243, 0.5898], ["Mg", 0.9553, 0.669, 0.7676], ["Mg", 0.5386, 0.1612, 0.6952], ["Mg", 0.1367, 0.5306, 0.9322], ["Mg", 0.1098, 0.337, 0.8735], ["O", 0.4994, 0.5145, 0.8947], ["Mg", 0.8793, 0.6006, 0.9244], ["O", 0.7408, 0.8838, 0.8239], ["O", 0.4662, 0.9487, 0.6477], ["O", 0.7125, 0.2134, 0.6868], ["Si", 0.8123, 0.2365, 0.8367], ["O", 0.8177, 0.476, 0.5645], ["Mg", 0.4948, 0.6966, 0.7103], ["O", 0.5976, 0.4621, 0.8029], ["O", 0.2209, 0.5002, 0.5355], ["O", 0.2782, 0.5823, 0.965], ["O", 0.0437, 0.7646, 0.5324], ["O", 0.9745, 0.4775, 0.4808], ["Mg", 0.4611, 0.6084, 0.614], ["O", 0.2676, 0.7478, 0.4884], ["O", 0.9315, 0.3299, 0.8289], ["Mg", 0.7303, 0.9468, 0.5832], ["Mg", 0.8079, 0.1384, 0.6377], ["Mg", 0.6722, 0.149, 0.5323], ["O", 0.2211, 0.458, 0.6265], ["Mg", 0.9508, 0.9161, 0.7088], ["Si", 0.2227, 0.4936, 0.7867], ["O", 0.4505, 0.4517, 0.5823], ["Mg", 0.1917, 0.8587, 0.5355], ["O", 0.5917, 0.9821, 0.7189], ["O", 0.8743, 0.1124, 0.8533], ["Mg", 0.4714, 0.696, 0.8086], ["Mg", 0.0398, 0.3282, 0.7752], ["Si", 0.0133, 0.236, 0.6802], ["Mg", 0.4041, 0.4409, 0.9392], ["O", 0.3499, 0.9412, 0.5468], ["O", 0.3801, 0.3868, 0.9977], ["Si", 0.8488, 0.8792, 0.9382], ["O", 0.9577, 0.836, 0.6458], ["O", 0.1556, 0.139, 0.9814], ["Mg", 0.4176, 0.9644, 0.7579], ["O", 0.26, 0.4365, 0.74], ["Mg", 0.1479, 0.0193, 0.7793], ["Mg", 0.6795, 0.7137, 0.5354], ["Mg", 0.8691, 0.3757, 0.5155], ["O", 0.5971, 0.6657, 0.7616], ["Mg", 0.407, 0.3507, 0.5273], ["O", 0.2172, 0.3794, 0.8229], ["O", 0.7255, 0.2233, 0.7944], ["O", 0.8118, 0.8029, 0.5649], ["O", 0.4301, 0.5644, 0.6754], ["Si", 0.5305, 0.3406, 0.6024], ["O", 0.7621, 0.2604, 0.4883], ["O", 0.1166, 0.8883, 0.7377], ["O", 0.1039, 0.0025, 0.5684], ["Si", 0.5999, 0.9201, 0.6709], ["O", 0.232, 0.8015, 0.8834], ["O", 0.6174, 0.1156, 0.4537], ["Mg", 0.8004, 0.165, 0.7394], ["Mg", 0.8135, 0.7279, 0.67], ["Mg", 0.0792, 0.6034, 0.5124], ["O", 0.5981, 0.9814, 0.5416], ["Mg", 0.0793, 0.9707, 0.6308], ["Mg", 0.8613, 0.3564, 0.918], ["O", 0.8207, 0.5601, 0.6439], ["O", 0.9644, 0.9138, 0.9086], ["O", 0.6168, 0.1399, 0.9873], ["O", 0.5227, 0.8758, 0.796], ["O", 0.5546, 0.2541, 0.5612], ["Mg", 0.9726, 0.1122, 0.5451], ["O", 0.2805, 0.2572, 0.5633], ["O", 0.9483, 0.7092, 0.8328], ["O", 0.8944, 0.8457, 0.9868], ["O", 0.7254, 0.2894, 0.8772], ["Mg", 0.252, 0.9653, 0.8591], ["O", 0.2885, 0.2958, 0.4784], ["O", 0.954, 0.0073, 0.4886], ["Mg", 0.279, 0.2451, 0.728], ["O", 0.2696, 0.0916, 0.6294], ["O", 0.8165, 0.5536, 0.7819], ["Si", 0.732, 0.5233, 0.6036], ["O", 0.0012, 0.4739, 0.896], ["Si", 0.6767, 0.5368, 0.7661], ["Si", 0.214, 0.8041, 0.7107], ["Mg", 0.2862, 0.1998, 0.8222], ["Mg", 0.0214, 0.073, 0.8867], ["O", 0.9275, 0.3067, 0.6435], ["O", 0.4563, 0.9453, 0.4735], ["O", 0.0031, 0.294, 0.5471], ["O", 0.16, 0.6713, 0.7022], ["O", 0.1876, 0.1542, 0.8787], ["O", 0.3148, 0.0262, 0.805], ["Mg", 0.5925, 0.6687, 0.9161], ["Mg", 0.2682, 0.084, 0.5677], ["O", 0.3032, 0.6646, 0.5852], ["Mg", 0.9022, 0.8486, 0.5116], ["Mg", 0.1633, 0.3269, 0.5238], ["O", 0.9818, 0.2409, 0.9413], ["Si", 0.4789, 0.9064, 0.524], ["O", 0.6676, 0.4649, 0.7201], ["Mg", 0.3702, 0.4394, 0.8548], ["O", 0.355, 0.8048, 0.7301], ["Mg", 0.8957, 0.9722, 0.8151], ["O", 0.8527, 0.7701, 0.729], ["O", 0.3545, 0.072, 0.7081], ["O", 0.561, 0.0108, 0.8695], ["Mg", 0.7161, 0.8702, 0.757], ["Mg", 0.9721, 0.4151, 0.5961], ["O", 0.4587, 0.2451, 0.9423], ["Mg", 0.3089, 0.7903, 0.9383], ["O", 0.9417, 0.2823, 0.7243], ["O", 0.2296, 0.8883, 0.6648], ["O", 0.4773, 0.76, 0.955], ["Si", 0.3318, 0.001, 0.663], ["O", 0.1259, 0.1364, 0.4537], ["O", 0.6288, 0.6159, 0.9854], ["O", 0.6246, 0.7743, 0.6747], ["O", 0.0742, 0.5253, 0.7846], ["O", 0.1171, 0.6216, 0.4467], ["O", 0.1597, 0.1953, 0.7717], ["Mg", 0.2495, 0.5293, 0.6852], ["O", 0.4658, 0.275, 0.737], ["O", 0.7726, 0.5542, 0.8752], ["Mg", 0.6386, 0.4492, 0.8634], ["Si", 0.5957, 0.8958, 0.8409], ["O", 0.3295, 0.5791, 0.8085], ["O", 0.9817, 0.0894, 0.6696], ["O", 0.8039, 0.4685, 0.9614], ["O", 0.5072, 0.7601, 0.5278], ["O", 0.2928, 0.965, 0.9549], ["O", 0.6251, 0.6172, 0.4487], ["O", 0.7792, 0.7597, 0.9182], ["O", 0.4583, 0.4934, 0.4886], ["O", 0.7064, 0.983, 0.6431], ["Mg", 0.5534, 0.1788, 0.8883], ["Mg", 0.3766, 0.6324, 0.5216], ["Mg", 0.9234, 0.5209, 0.8361], ["O", 0.0715, 0.9626, 0.8332], ["Mg", 0.0616, 0.8062, 0.8661], ["Mg", 0.274, 0.2104, 0.9311], ["O", 0.811, 0.1055, 0.5734], ["O", 0.5777, 0.7536, 0.8604], ["O", 0.6587, 0.4005, 0.6239], ["O", 0.2508, 0.3901, 0.9101], ["Mg", 0.7756, 0.7233, 0.8522], ["O", 0.7581, 0.9945, 0.9482], ["Mg", 0.7847, 0.3839, 0.6803], ["O", 0.7755, 0.7644, 0.4811], ["O", 0.0272, 0.6612, 0.9579], ["O", 0.0566, 0.5775, 0.586], ["Mg", 0.5531, 0.2911, 0.7907]]}, "definitions": "The barrier for holes is the channel's valence edge less the insulator's, and that for electrons is the insulator's conduction edge less the channel's. By our own rule, the glass's valence edge passes over one filled level for every 20 anions, which in oxides usually puts it 0.2 to 0.7 eV under the highest, and with nitrogen can put it further. Its conduction edge passes over up to as many empty levels that are spread over fewer than ten atoms.", "run_times": ["r²SCAN and HSE06 on the channel's crystal in our DFT code (8 atoms): 26 s on 16 vCPUs (Intel Xeon).", "melt, quench and vibrations of the glass with PET-MAD, 6 runs (132 atoms): 2,830 to 3,625 s each on 4 vCPUs (AMD EPYC).", "r²SCAN relaxation of the glass in our DFT code, 6 runs (132 atoms): 139 to 285 s each on 16 vCPUs (AMD EPYC, Intel Xeon).", "levels of the glass in our DFT code, once with HSE06 and twice with dielectric-dependent PBE0, 6 runs (132 atoms): 309 to 537 s each on 16 vCPUs (AMD EPYC, Intel Xeon).", "melt and quench of the insulator on the channel with PET-MAD, 9 runs (247 atoms): 826 to 21,298 s each on 16 vCPUs (AMD EPYC, Intel Xeon).", "r²SCAN relaxation of the stack in our DFT code, 9 runs (247 atoms): 110 to 315 s each on 16 vCPUs (AMD EPYC, Intel Xeon).", "melt and quench of the insulator on the channel with PET-MAD, with no result as it passed its time limit: 21,604 s on 16 vCPUs (AMD EPYC)."]}